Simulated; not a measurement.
{"formula": "C12H8AgF3N2O4S", "space_group": "P-1", "property": "orbital make-up of the electronic states", "method": {"name": "r²SCAN+rVV10, with Löwdin's projections of the states", "program": "our DFT code", "known_error": "In our tests on 61 crystals, our DFT code and VASP agreed within 0.05 eV on a centre and 1 point on a share nine times in ten, but another choice of orbitals often changes a share by 10 to 60% of itself, and typically moves a centre by 0.1 eV, or by 0.3 for an early metal's d and 0.7 for a metal's p."}, "notes": ["Our DFT code projects the states on free atoms' orbitals, made orthogonal by Löwdin's method, and our own script averages over energy, so counts and shares are approximate.", "A shell's centre is the mean energy of the middle 80% of its filled states, over all its element's atoms, and its marks are the means around their 10% and 90% points. Its count includes its share of the bonds, so a formally empty shell has one too.", "Energies are from the valence-band top, and states are counted down to −12 eV. A shell may have gaps between its marks, so its centre is a mean and needn't be a level. Weight in a distant band can pull a mark far out, and the centre too.", "The shares of the highest filled and the lowest empty state are means over any states that are degenerate with them. Those within 0.3 eV can differ, since a flatter band nearby can outweigh that state.", "The rest of the states lies in shells that aren't named, such as most elements' outer s, or in no orbital, as between the atoms. Most metals' empty p shells aren't projected on, so their neighbours' counts and shares take in part of that weight.", "The remaining notes are on the crystal's structure and ground state.", "r²SCAN+rVV10 puts Cu's and Ag's filled d levels too high, so such a compound's gap is typically 0.6 to 1.1 eV too narrow, and can close."], "caution": "Some of these results are doubtful; see the notes after them.", "values": {"filled_shells": {"Ag 4d": {"electrons_per_atom": 9.8, "centre_eV": -1.62, "lower_mark_eV": -3.4, "upper_mark_eV": -0.4}, "C 2p": {"electrons_per_atom": 2.6, "centre_eV": -5.53, "lower_mark_eV": -10.3, "upper_mark_eV": -1.7}, "O 2p": {"electrons_per_atom": 4.8, "centre_eV": -3.73, "lower_mark_eV": -7.1, "upper_mark_eV": -1.2}, "N 2p": {"electrons_per_atom": 3.6, "centre_eV": -4.91, "lower_mark_eV": -10.0, "upper_mark_eV": -1.4}, "H 1s": {"electrons_per_atom": 0.7, "centre_eV": -6.26, "lower_mark_eV": -10.4, "upper_mark_eV": -3.6}, "S 3p": {"electrons_per_atom": 1.4, "centre_eV": -6.89, "lower_mark_eV": -10.6, "upper_mark_eV": -5.1}, "F 2p": {"electrons_per_atom": 5.1, "centre_eV": -6.74, "lower_mark_eV": -10.2, "upper_mark_eV": -4.8}}, "shares_within_0.3_eV_of_the_valence_band_top_percent": {"Ag 4d": 53, "N 2p": 16, "C 2p": 9, "O 2p": 7, "H 1s": 1, "the rest": 14}, "shares_within_0.3_eV_of_the_conduction_band_bottom_percent": {"C 2p": 61, "O 2p": 19, "N 2p": 15, "Ag 4d": 1, "the rest": 4}, "shares_of_the_highest_filled_state_percent": {"Ag 4d": 51, "N 2p": 16, "C 2p": 10, "O 2p": 8, "H 1s": 2, "the rest": 13}, "shares_of_the_lowest_empty_state_percent": {"C 2p": 61, "O 2p": 19, "N 2p": 15, "the rest": 4}}, "structure": {"cell": {"a": 8.78, "b": 8.995, "c": 9.994, "alpha": 91.5, "beta": 73.75, "gamma": 64.61}, "sites": [["Ag", "2i", 0.0923, 0.0513, 0.2114], ["C", "2i", 0.0043, 0.5654, 0.7816], ["C", "2i", 0.0141, 0.2702, 0.483], ["C", "2i", 0.0067, 0.5735, 0.1686], ["C", "2i", 0.0191, 0.1702, 0.5866], ["C", "2i", 0.1413, 0.6535, 0.5528], ["C", "2i", 0.1563, 0.5519, 0.0594], ["C", "2i", 0.1614, 0.536, 0.6572], ["C", "2i", 0.2625, 0.2574, 0.0511], ["C", "2i", 0.2693, 0.7821, 0.3801], ["C", "2i", 0.2863, 0.679, 0.4808], ["C", "2i", 0.287, 0.3905, 0.0001], ["C", "2i", 0.4729, 0.8638, 0.7175], ["O", "2i", 0.1357, 0.0457, 0.858], ["O", "2i", 0.2488, 0.7436, 0.8039], ["O", "2i", 0.3023, 0.4113, 0.6355], ["O", "2i", 0.3276, 0.8621, 0.9826], ["N", "2i", 0.1213, 0.2777, 0.1595], ["N", "2i", 0.1189, 0.8576, 0.3467], ["H", "2i", 0.1013, 0.3037, 0.7845], ["H", "2i", 0.1298, 0.2881, 0.432], ["H", "2i", 0.1375, 0.1081, 0.6168], ["H", "2i", 0.1691, 0.6584, 0.0206], ["H", "2i", 0.3595, 0.1297, 0.0051], ["H", "2i", 0.379, 0.8069, 0.3251], ["H", "2i", 0.4066, 0.3666, 0.9149], ["H", "2i", 0.4095, 0.6237, 0.5048], ["S", "2i", 0.2735, 0.8806, 0.8566], ["F", "2i", 0.3938, 0.2912, 0.3084], ["F", "2i", 0.4383, 0.8991, 0.5968], ["F", "2i", 0.4705, 0.0298, 0.2438]], "relaxed_in": "r²SCAN+rVV10", "starting_structure": "a measured one from the Crystallography Open Database"}, "ground_state": {"method": "r²SCAN+rVV10", "program": "our DFT code", "energy_above_hull_meV_per_atom": 317, "magnetic_order": "none"}, "notes_on_the_results": {"notes": ["What a shell has below the lowest energy that is counted, as in the 2s bands of N, O and F, is left out, so its count can be short. That limit may run through a band here, so the marks and centres of C 2p, H 1s, S 3p and F 2p may depend on it.", "The remaining notes are on the crystal's structure and ground state.", "Its volume ends 8% smaller than in the measured structure from which it began. The calculation leaves out thermal and zero-point expansion."]}, "run_times": {"this_property": ["Our DFT code, r²SCAN+rVV10 single point with density of states (62 atoms, 36 k-points, 336-point k-mesh for the density of states): 5.9 min on 16 vCPUs (Intel Xeon)."]}}